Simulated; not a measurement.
{"reaction": "GeMe3(SiH3) → GeMe2(SiH3) + Me", "what": "Loss of Me from trimethyl(silyl)germane as a radical, in the gas", "ligands": {"Me": "methyl", "SiH3": "silyl"}, "about": "Each species is calculated as one uncharged molecule in vacuum, in its lowest form found, whatever its form in a real solid, liquid or vapour. Molecules are chosen to fill series, and some have never been made.", "series": ["Loss of Me from MMe3(SiH3) as a radical, in the gas", "Loss of X from Ge(SiH3)X3 as a radical, in the gas", "Loss of Me from GeMe3Z as a radical, in the gas"], "method": {"program": "The DFT code, in Gaussian basis sets, with all electrons and scalar relativity (X2C).", "structures": "Shapes, conformers and spins were searched with the learned potential OrbMol-v2. The lowest few of each spin were then relaxed in PBE0-D3(BJ), which also gave the harmonic vibrations. That used x2c-TZVPPall on C and H, and the energies' basis on other atoms.", "energies": "Single points on those structures, each with a search for lower electronic states, in x2c-TZVPPall (quadruple zeta from K on) with added diffuse functions, and with no counterpoise correction. Open shells are unrestricted, and so is a singlet where that lowers it. Each species has the spin that is lowest in ωB97M-V, which is the main method. ωB97M(2) is a double hybrid.", "CCSD(T)": "On restricted Hartree–Fock orbitals, in x2c-TZVPPall, plus MP2's change on going to x2c-QZVPPall with added diffuse functions. Hf to Hg instead have cc-pwCVTZ-PP and cc-pwCVQZ-PP, with core potentials. The valence is correlated, with any shells just under it, and the rest is frozen. It isn't extrapolated to a complete basis.", "thermal_terms": "An ideal gas at 1 bar, of rigid rotors with PBE0-D3(BJ)'s unscaled harmonic vibrations. The entropy of modes under about 100 cm⁻¹ is damped by Grimme's formula. Only one conformer counts, so entropies and free energies of floppy molecules are rough. All the methods share these terms, and the spin–orbit shift.", "charges_and_bond_orders": "Intrinsic charges and spin populations come from the DFT code's own form of intrinsic atomic orbitals, and bond orders are Wiberg–Mayer indices in similar orbitals.", "spin_orbit_coupling": "Only degenerate radicals' first-order lowering is counted, from their PBE0 orbitals, or for a free atom from the DFT code's built-in PBE atom."}, "check_against_measurements": "On 36 measured main-group bond enthalpies (nearly all to H, halogens or alkyls, and none of them to Ga or In), ωB97M-V is off by a mean of 10 kJ/mol (3.1%), and passes the marks that were set beforehand. Its changes between like molecules are 18% off, and 40 of the 40 clear ones have the right sign. The other methods' mean errors are PBE0-D3(BJ) 4.7% on 39, r²SCAN-D4 5.4% on 39, ωB97M(2) 3.3%, CCSD(T) 3.3% on 38. Cases that the two ωB97M functionals were probably fitted to don't count for those.", "check_of_the_search": "Of 139 random reactions that were searched again, with 2.5 times the effort and other random starts, 0 of 263 species and 2 of 32 saddles came out over 4 kJ/mol lower. The largest fall in a barrier was 41 kJ/mol (13%). The reaction enthalpies moved by a mean of 0.1 kJ/mol (0.04%). That leaves out 1 whose repeat hadn't ended.", "products_less_reactants": {"enthalpy_at_298_K_kJ_per_mol": {"ωB97M-V": 322.6, "PBE0-D3(BJ)": 314.5, "r²SCAN-D4": 297.1, "ωB97M(2)": 329.9, "CCSD(T)": 324.4}, "agreement": "The 5 values agree on its sign. They span 33 kJ/mol, or 10% of ωB97M-V's.", "its_parts_kJ_per_mol": {"ωB97M-V electronic energy": 337.5, "spin–orbit shift": 0.0, "PBE0-D3(BJ) zero-point energy": -19.9, "heating to 298 K": 4.9}, "PBE0-D3(BJ)_entropy_at_298_K_J_per_mol_K": 171, "ωB97M-V_Gibbs_energy_at_1_bar_kJ_per_mol": {"298 K": 272, "500 K": 237, "700 K": 202}, "D3(BJ)_dispersion's_part_of_PBE0's_value_kJ_per_mol": 8.3}, "the_broken_bond_in_PBE0-D3(BJ)": {"ligand": "Me", "distances_Å": {"Ge–C": 1.956}, "bond_order": 0.93, "relaxed_force_constant_N_per_m": 251, "ligand's_intrinsic_charge_e": -0.24, "ligand's_Bader_charge_e": -0.38, "electronic_energy_to_part_the_unrelaxed_fragments_kJ_per_mol": 363, "their_relaxation_afterwards_kJ_per_mol": {"the rest": -1, "the ligand": -33}}, "ceilings_on_the_rate": {"method": "A rough ceiling, as no path was searched: the equilibrium constant, times the rate at which the two products would rejoin if every collision of hard spheres 5 Å across did so, and at most kT/h. A barrier to rejoining, a change of spin or the need to line up makes the real rate lower, perhaps by powers of ten. It's the forward rate alone, in the high-pressure limit, so a small molecule at a reactor's pressure can be far slower, and a surface far faster. The rates aren't checked against measurements, and an error of 10 kJ/mol changes one 8-fold at 300 °C. The methods share their entropies, whose error can be tenfold too, and isn't in the spread.", "200 °C": {"log10_of_the_rate_per_s": {"ωB97M-V": -16.6, "PBE0-D3(BJ)": -15.7, "r²SCAN-D4": -13.8, "ωB97M(2)": -17.4, "CCSD(T)": -16.8}, "spread_across_methods_in_powers_of_ten": 3.6, "in_ωB97M-V": {"set_by": "the products' parting", "ΔH_kJ_per_mol": 323, "log10_of_the_prefactor_of_exp(−ΔH/RT)_per_s": 19.0}}, "300 °C": {"log10_of_the_rate_per_s": {"ωB97M-V": -10.4, "PBE0-D3(BJ)": -9.7, "r²SCAN-D4": -8.1, "ωB97M(2)": -11.1, "CCSD(T)": -10.6}, "spread_across_methods_in_powers_of_ten": 3.0, "in_ωB97M-V": {"set_by": "the products' parting", "ΔH_kJ_per_mol": 322, "log10_of_the_prefactor_of_exp(−ΔH/RT)_per_s": 18.9}}, "400 °C": {"log10_of_the_rate_per_s": {"ωB97M-V": -6.1, "PBE0-D3(BJ)": -5.5, "r²SCAN-D4": -4.1, "ωB97M(2)": -6.7, "CCSD(T)": -6.3}, "spread_across_methods_in_powers_of_ten": 2.5, "in_ωB97M-V": {"set_by": "the products' parting", "ΔH_kJ_per_mol": 322, "log10_of_the_prefactor_of_exp(−ΔH/RT)_per_s": 18.8}}}, "species": [{"species": "GeMe3(SiH3)", "name": "trimethyl(silyl)germane", "formula": "C3H12GeSi", "spin": "singlet", "starts_relaxed": {"by the learned potential": 16, "by DFT, until clearly higher": 1}, "in_PBE0-D3(BJ)": {"bonds_to_the_centre": [{"ligand": "Me", "count": 3, "distances_Å": {"Ge–C": 1.956}, "bond_order": 0.93, "relaxed_force_constant_N_per_m": 251, "ligand's_intrinsic_charge_e": -0.24}, {"ligand": "SiH3", "count": 1, "distances_Å": {"Ge–Si": 2.381}, "bond_order": 0.95, "relaxed_force_constant_N_per_m": 156, "ligand's_intrinsic_charge_e": -0.04}], "angles_degrees": {"C–Ge–C": [109], "C–Ge–Si": [110]}, "centre's_charge_e": {"intrinsic": 0.75, "Bader": 1.13}, "dipole_moment_D": 1.04, "highest_filled_level_eV": -7.46, "orbital_gap_eV": 7.15, "zero_point_energy_kJ_per_mol": 353.1, "entropy_at_298_K_J_per_mol_K": 408, "strongest_harmonic_infrared_bands_[cm⁻¹,km/mol]": [[830, 293], [883, 70], [940, 79], [2192, 80], [2203, 202]], "atoms_Å": "Ge 0.000 0.000 0.000; C -1.715 -0.902 0.266; H -1.586 -1.743 0.950; H -2.103 -1.280 -0.680; H -2.447 -0.216 0.693; C 0.662 0.636 1.727; H -0.042 1.340 2.173; H 1.625 1.135 1.611; H 0.788 -0.208 2.407; C 1.282 -1.276 -0.744; H 1.407 -2.115 -0.058; H 0.932 -1.660 -1.702; H 2.252 -0.802 -0.893; Si -0.274 1.836 -1.491; H -0.815 1.384 -2.803; H 1.026 2.518 -1.744; H -1.217 2.844 -0.931"}}, {"species": "GeMe2(SiH3)", "name": "dimethyl(silyl)germanium", "formula": "C2H9GeSi", "spin": "doublet", "⟨S²⟩_in_ωB97M-V": 0.752, "starts_relaxed": {"by the learned potential": 16, "by DFT, until clearly higher": 1}, "in_PBE0-D3(BJ)": {"bonds_to_the_centre": [{"ligand": "Me", "count": 2, "distances_Å": {"Ge–C": 1.962}, "bond_order": 0.96, "relaxed_force_constant_N_per_m": 238, "ligand's_intrinsic_charge_e": -0.21}, {"ligand": "SiH3", "count": 1, "distances_Å": {"Ge–Si": 2.375}, "bond_order": 0.99, "relaxed_force_constant_N_per_m": 146, "ligand's_intrinsic_charge_e": -0.02}], "angles_degrees": {"C–Ge–C": [109], "C–Ge–Si": [113]}, "centre's_charge_e": {"intrinsic": 0.45, "Bader": 0.62}, "centre's_intrinsic_spin_population": 0.87, "dipole_moment_D": 1.1, "highest_filled_level_eV": -5.43, "orbital_gap_eV": 3.14, "zero_point_energy_kJ_per_mol": 254.9, "entropy_at_298_K_J_per_mol_K": 385, "strongest_harmonic_infrared_bands_[cm⁻¹,km/mol]": [[843, 234], [875, 116], [2172, 102], [2206, 85], [2215, 91]], "atoms_Å": "Ge 0.000 0.000 0.000; C 0.882 -0.140 -1.747; H 1.023 0.858 -2.169; H 1.859 -0.611 -1.632; H 0.282 -0.733 -2.436; C 1.115 1.079 1.202; H 2.096 0.617 1.312; H 0.651 1.166 2.183; H 1.245 2.079 0.782; Si -2.237 0.783 -0.147; H -2.851 0.782 1.207; H -3.022 -0.126 -1.025; H -2.350 2.165 -0.701"}}, {"species": "Me", "name": "methyl radical", "formula": "CH3", "smiles": "[CH3]", "spin": "doublet", "⟨S²⟩_in_ωB97M-V": 0.753}], "run_times": ["search over shapes, conformers and spins, with the learned potential OrbMol-v2, 3 runs (4 to 17 atoms): 14 to 65 s each on 4 vCPUs (AMD EPYC).", "PBE0-D3(BJ) relaxations and vibrations, in the DFT code (17 atoms): 76 s on 8 vCPUs (AMD EPYC).", "single points in four functionals, with PBE0's charges and bond orders, in the DFT code (17 atoms): 56 s on 8 vCPUs (AMD EPYC).", "PBE0-D3(BJ) relaxations and vibrations, in the DFT code, 2 runs (4 to 13 atoms): 14 to 148 s each on 4 vCPUs (AMD EPYC, Intel Xeon).", "single points in four functionals, with PBE0's charges and bond orders, in the DFT code, 2 runs (4 to 13 atoms): 15 to 98 s each on 4 vCPUs (AMD EPYC).", "CCSD(T) in a triple-zeta basis, and MP2 in a quadruple-zeta one, in the DFT code, 2 runs (13 to 17 atoms): 117 to 186 s each on 16 vCPUs (AMD EPYC).", "CCSD(T) in a triple-zeta basis, and MP2 in a quadruple-zeta one, in the DFT code (4 atoms): 4 s on 4 vCPUs (AMD EPYC).", "PBE0-D3(BJ) single points of the two unrelaxed fragments, in the DFT code (13 atoms): 6 s on 4 vCPUs (AMD EPYC)."]}